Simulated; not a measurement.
{"formula": "LaGaO3", "space_group": "I4/mcm", "property": "orbital make-up of the electronic states", "method": {"name": "r²SCAN, with Löwdin's projections of the states", "program": "our DFT code", "known_error": "In our tests on 61 crystals, our DFT code and VASP agreed within 0.05 eV on a centre and 1 point on a share nine times in ten, but another choice of orbitals often changes a share by 10 to 60% of itself, and typically moves a centre by 0.1 eV, or by 0.3 for an early metal's d and 0.7 for a metal's p."}, "notes": ["Our DFT code projects the states on free atoms' orbitals, made orthogonal by Löwdin's method, and our own script averages over energy, so counts and shares are approximate.", "A shell's centre is the mean energy of the middle 80% of its filled states, over all its element's atoms, and its marks are the means around their 10% and 90% points. Its count includes its share of the bonds, so a formally empty shell has one too.", "What a shell has below the lowest energy that is counted, as in the 2s bands of N, O and F, is left out, so its count can be short.", "Energies are from the valence-band top, and states are counted down to −12 eV, or −17 for Ga 4s. A shell may have gaps between its marks, so its centre is a mean and needn't be a level. Weight in a distant band can pull a mark far out, and the centre too.", "The shares of the highest filled and the lowest empty state are means over any states that are degenerate with them. Those within 0.3 eV can differ, since a flatter band nearby can outweigh that state.", "The rest of the states lies in shells that aren't named, such as most elements' outer s, or in no orbital, as between the atoms. Most metals' empty p shells aren't projected on, so their neighbours' counts and shares take in part of that weight.", "The d shell of La is wide enough to take in part of the neighbours' states, so its weight in the filled states can be too high.", "The f shell of La is empty in the free atom, so its count is mixed in from other states, and its weight in the filled states depends much on the projection.", "r²SCAN puts the empty f levels of La too low, so their share of the lowest empty states can be too high.", "The remaining notes are on the crystal's structure and ground state.", "The gap in r²SCAN is typically 20 to 30% too narrow, by our tests."], "values": {"filled_shells": {"La 5d": {"electrons_per_atom": 1.1, "centre_eV": -2.32, "lower_mark_eV": -4.5, "upper_mark_eV": -0.9}, "La 4f": {"electrons_per_atom": 0.2, "centre_eV": -1.51, "lower_mark_eV": -3.8, "upper_mark_eV": -0.5}, "Ga 4s": {"electrons_per_atom": 0.5, "centre_eV": -5.9, "lower_mark_eV": -8.2, "upper_mark_eV": -2.9}, "Ga 4p": {"electrons_per_atom": 0.7, "centre_eV": -3.58, "lower_mark_eV": -5.5, "upper_mark_eV": -1.6}, "O 2p": {"electrons_per_atom": 4.9, "centre_eV": -1.87, "lower_mark_eV": -4.6, "upper_mark_eV": -0.4}}, "shares_within_0.3_eV_of_the_valence_band_top_percent": {"O 2p": 94, "La 5d": 2, "La 4f": 1, "the rest": 3}, "shares_within_0.3_eV_of_the_conduction_band_bottom_percent": {"La 5d": 84, "La 4f": 6, "O 2p": 3, "Ga 4s": 1, "the rest": 6}, "shares_of_the_highest_filled_state_percent": {"O 2p": 93, "La 5d": 2, "La 4f": 1, "the rest": 3}, "shares_of_the_lowest_empty_state_percent": {"La 5d": 92, "O 2p": 2, "the rest": 6}}, "structure": {"cell": {"a": 5.471, "c": 7.847}, "sites": [["La", "4b", 0, 0.5, 0.25], ["Ga", "4c", 0, 0, 0], ["O", "4a", 0, 0, 0.25], ["O", "8h", 0.1996, 0.6996, 0]], "relaxed_in": "r²SCAN", "starting_structure": "a calculated one from the Open Quantum Materials Database"}, "ground_state": {"method": "r²SCAN", "program": "our DFT code", "energy_above_hull_meV_per_atom": 6, "magnetic_order": "none"}, "notes_on_the_results": {"notes": ["The remaining notes are on the crystal's structure and ground state.", "The crystal lies 6 meV per atom above another structure of this formula, a measured one (COD 1526869) in space group Pnma."]}, "run_times": {"this_property": ["Our DFT code, r²SCAN single point with density of states (10 atoms, 7×7×7 k-mesh, 14×14×14 k-mesh for the density of states): 10 s on 16 vCPUs (AMD EPYC)."]}}